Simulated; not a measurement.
{"formula": "Na2Ti2As2O", "space_group": "I4/mmm", "property": "relaxed structure and ground state", "method": {"name": "rVV10", "program": "VASP 6.6.1", "in_general": "The crystal is relaxed with density functional theory in VASP, a plane-wave PAW code, using rVV10, a nonlocal van der Waals functional, with spin. DFT starts from a learned potential's guess (PET-MAD or PET-OMat) where that lies near the starting structure, and from the starting structure too where the guess goes far. A few collinear magnetic orders are tried wherever a moment survives, and the relaxation keeps the starting symmetry unless such an order lowers it. All this is at 0 K, for perfectly ordered crystals, without zero-point energy, spin–orbit coupling or a Hubbard U. VASP gives the energies, forces and stresses, and our own optimiser moves the atoms and the cell, with the stress corrected for the finite cutoff.", "caveats": ["The ground state's runs didn't search the filling of the open d or f shell, so a state of lower energy, perhaps with a gap, may have been missed."]}, "structure": {"cell": {"a": 4.085, "c": 15.308}, "sites": [["Na", "4e", 0, 0, 0.1821], ["Ti", "4c", 0, 0.5, 0], ["As", "4e", 0, 0, 0.3803], ["O", "2a", 0, 0, 0]], "relaxed_in": "rVV10", "starting_structure": "a calculated one from the Materials Project", "before_relaxation": {"space_group": "I4/mmm", "cell": {"a": 4.07, "c": 15.477}, "sites": [["Na", "4e", 0, 0, 0.182], ["Ti", "4c", 0, 0.5, 0], ["As", "4e", 0, 0, 0.3825], ["O", "2a", 0, 0, 0]]}}, "values": {"volume_Å3_per_atom": 18.24, "density_g_per_cm3": 4.0, "formation_energy_eV_per_atom": -1.278, "band_gap_eV": 0.0, "magnetic_order": "ferromagnetic", "net_spin_moment_μB_per_formula_unit": 0.46, "largest_atomic_spin_moment_μB": 0.14}, "notes_on_the_results": {"notes": ["Relaxed Na₂Ti₂As₂O: space group I4/mmm, 7 atoms in the primitive cell, 18.24 Å³ per atom, 4.00 g/cm³", "Neighbours: Na has 1 O at 2.79 Å and 5 As (1 at 3.03 and 4 at 3.04 Å) [NaOAs₅ octahedron, angles 72 to 108°]. Ti has 2 O at 2.04 Å (180° apart), 4 As at 2.74 Å and 4 Ti at 2.89 Å [TiO₂As₄ octahedron, angles 84 to 96°]. As has 4 Ti at 2.74 Å and 5 Na (1 at 3.03 and 4 at 3.04 Å). O has 4 Ti at 2.04 Å and 2 Na at 2.79 Å. The shortest Na–Ti distance is 3.46 Å and Na–Na 3.56 Å.", "Formation energy: −1.278 eV per atom, from bcc Na (space group Im-3m), hcp Ti (space group P6_3/mmc), grey As (space group R-3m) and O₂ molecules.", "Magnetism: undecided, since no order with opposed spins was tried. The results here are for parallel spins, which make it ferromagnetic, with a net moment of 0.46 μB per formula unit (μ₀M = 0.042 T). The pairs that O bridges at over 140° are Ti–O–Ti at 4.08 Å (180°). The moments within atomic spheres, whose radii are about 0.4 of each atom's shortest bond and so grow with it, are Ti 0.14 μB. DFT often gives a metal weak moments that the real one lacks, so these may not be real.", "This is the lowest state found from two collinear starts. On the structure relaxed from parallel spins, rougher runs with fewer k-points give the states these energies in meV per Ti: parallel, 0; no moments, +2.1. With the full k-points, and relaxed only where that promised a gain, the best other state lies 2.3 meV per Ti higher.", "Band gap (rVV10): none, so it is a metal. The density of states at the Fermi level, averaged over about 0.1 eV, is 0.56 per eV per atom. Its spin polarisation is 11%, in favour of the minority spin."]}, "run_times": {"this_calculation": ["The learned potential PET-MAD, first guess at the structure, which DFT may not use (7 atoms): 23 s on 4 vCPUs (AMD EPYC).", "VASP, rVV10 single point, 5 runs (7 atoms): from 38 s (243 k-points, light settings) to 2.4 min (400 k-points, spin-polarised) on 16 vCPUs (Intel Xeon), summing to 6.1 min.", "The learned potential PET-OMat, finite-difference Hessian to precondition DFT's relaxation, 2 runs (7 atoms): 11 s each on 4 vCPUs (AMD EPYC).", "VASP, rVV10 relaxation, 2 runs (7 atoms, 144 k-points, spin-polarised, 3 steps): 3.7 to 5.9 min each on 16 vCPUs.", "VASP, rVV10 single point with band energies (7 atoms, 400 k-points, bands at 111 k-points, spin-polarised): 2.7 min on 16 vCPUs (Intel Xeon).", "Together these used 5.0 vCPU-hours."]}}